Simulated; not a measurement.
{"formula": "Mg2Ge3O8", "space_group": "C2/m", "property": "phonon spectrum", "method": {"name": "harmonic phonons by finite displacements in r²SCAN", "program": "The DFT code for the forces and phonopy 4.13 for the interpolation, with our own scripts for the force constants and sums", "known_error": "In our tests of r²SCAN on insulators without moments, the highest optical frequency at Γ, without any longitudinal shift, was typically 1.3% from the measured one (91 crystals) and the entropy at 298 K 1.2% (62), with nine in ten within about 6 and 4%, but one soft polar mode was 30% too low."}, "notes": ["The force constants are from frozen waves at 9 distinct wavevectors, on a superlattice that is at least 11 Å across.", "The LO–TO splitting is from Born charges and ε∞ found by perturbation theory with r²SCAN.", "The optical frequencies at Γ are without the shift of the longitudinal modes.", "The sums over the modes are given whether or not the crystal survives to each temperature, and leave out anharmonicity and thermal expansion.", "An instability between the calculated wavevectors could be missed, as could a weak one to a uniform strain.", "The Debye temperature is that of a Debye spectrum with the same mean frequency, and can lie far from the usual one, which rests on the sound waves.", "The dispersion's lines are in the reciprocal axes of the conventional cell, and run from Γ up to the wave that doubles the primitive cell. A point with * is interpolated, which is least sure for the lowest branches, and can make a real mode imaginary. At ζ = 0 the longitudinal modes have their shift for that direction.", "Wavevectors q are in the reciprocal axes of the conventional cell.", "The remaining notes are on the crystal's structure and ground state.", "The gap in r²SCAN is typically 20 to 30% too narrow, by our tests."], "values": {"has_imaginary_modes": false, "highest_frequency_cm-1": 794, "optical_frequencies_at_gamma_cm-1": [176, 205, 218, 231, 234, 261, 281, 300, 314, 326, 333, 370, 388, 391, 393, 394, 403, 438, 448, 448, 449, 457, 490, 519, 553, 561, 572, 572, 606, 643, 650, 653, 657, 699, 700, 770], "highest_longitudinal_frequency_at_gamma_cm-1": 782, "frequencies_at_zone_boundary_cm-1": {"q = (1, 0, 0)": [35, 73, 169, 176, 192, 216, 229, 240, 245, 251, 298, 299, 331, 342, 363, 364, 397, 401, 415, 417, 442, 450, 454, 464, 475, 487, 509, 529, 579, 599, 606, 613, 619, 640, 666, 700, 703, 758, 781], "q = (1, 0, 1/2)": [111, 139, 145, 180, 186, 217, 224, 227, 246, 263, 264, 322, 342, 352, 352, 366, 370, 386, 390, 419, 431, 449, 450, 457, 477, 509, 556, 558, 581, 595, 603, 608, 632, 641, 665, 699, 703, 718, 791], "q = (1/2, 1/2, 0)": [115, 131, 133, 174, 188, 190, 246, 247, 281, 284, 301, 304, 318, 328, 342, 362, 373, 394, 424, 427, 433, 441, 455, 476, 498, 520, 529, 563, 570, 584, 611, 627, 633, 656, 680, 690, 699, 731, 772], "q = (0, 0, 1/2)": [126, 138, 140, 148, 176, 223, 224, 235, 240, 285, 308, 314, 326, 344, 358, 370, 381, 385, 401, 423, 434, 436, 449, 450, 484, 519, 549, 552, 581, 587, 603, 605, 620, 662, 670, 702, 709, 720, 777], "q = (1/2, 1/2, 1/2)": [131, 136, 157, 158, 218, 221, 231, 251, 252, 276, 291, 315, 333, 338, 354, 362, 373, 390, 392, 396, 420, 425, 480, 501, 522, 528, 540, 542, 546, 576, 610, 632, 633, 655, 663, 690, 710, 716, 778]}, "dispersion_cm-1": {"(ζ, 0, 0)": {"ζ = 0": [0, 0, 0, 176, 205, 218, 231, 234, 275, 281, 300, 326, 333, 350, 379, 388, 391, 394, 403, 407, 438, 448, 449, 454, 477, 490, 519, 553, 572, 572, 587, 619, 643, 650, 653, 691, 699, 768, 770], "ζ = 1/2*": [28, 49, 121, 176, 187, 217, 235, 236, 256, 265, 294, 324, 334, 343, 371, 383, 387, 393, 405, 425, 441, 448, 449, 461, 476, 489, 506, 538, 577, 587, 595, 613, 642, 643, 659, 697, 699, 761, 778], "ζ = 1": [35, 73, 169, 176, 192, 216, 229, 240, 245, 251, 298, 299, 331, 342, 363, 364, 397, 401, 415, 417, 442, 450, 454, 464, 475, 487, 509, 529, 579, 599, 606, 613, 619, 640, 666, 700, 703, 758, 781]}, "(0, ζ, 0)": {"ζ = 0": [0, 0, 0, 176, 205, 218, 231, 234, 261, 283, 300, 314, 326, 333, 370, 388, 391, 393, 397, 403, 447, 448, 449, 457, 489, 519, 553, 561, 569, 572, 606, 637, 643, 653, 657, 699, 700, 745, 770], "ζ = 1/2*": [97, 122, 146, 179, 182, 202, 242, 248, 269, 285, 296, 308, 327, 329, 342, 357, 382, 396, 420, 426, 430, 438, 463, 476, 499, 521, 533, 550, 577, 587, 614, 623, 629, 653, 677, 698, 701, 728, 773], "ζ = 1": [35, 73, 169, 176, 192, 216, 229, 240, 245, 251, 298, 299, 331, 342, 363, 364, 397, 401, 415, 417, 442, 450, 454, 464, 475, 487, 509, 529, 579, 599, 606, 613, 619, 640, 666, 700, 703, 758, 781]}, "(0, 0, ζ)": {"ζ = 0": [0, 0, 0, 176, 206, 218, 231, 234, 266, 281, 300, 326, 328, 333, 378, 388, 391, 394, 403, 430, 438, 448, 449, 454, 490, 511, 519, 553, 572, 572, 605, 643, 648, 650, 653, 695, 699, 751, 770], "ζ = 1/4": [59, 80, 138, 179, 189, 191, 224, 231, 252, 302, 303, 325, 328, 340, 361, 381, 383, 391, 416, 422, 435, 439, 446, 452, 484, 512, 541, 551, 573, 582, 599, 628, 630, 665, 666, 683, 709, 739, 775], "ζ = 1/2": [126, 138, 140, 148, 176, 223, 224, 235, 240, 285, 308, 314, 326, 344, 358, 370, 381, 385, 401, 423, 434, 436, 449, 450, 484, 519, 549, 552, 581, 587, 603, 605, 620, 662, 670, 702, 709, 720, 777]}}, "density_of_states": {"bin_width_cm-1": 40, "percent_of_modes": [0, 1, 2, 4, 6, 5, 7, 6, 7, 9, 8, 5, 5, 6, 6, 6, 6, 6, 2, 3]}, "mean_frequency_cm-1": 427, "mean_frequency_by_element_cm-1": {"Mg": 318, "Ge": 289, "O": 507}, "debye_temperature_of_the_mean_frequency_K": 820, "widest_gap_cm-1": 0, "zero_point_energy_meV_per_atom": 79.5, "vibrational_free_energy_meV_per_atom": {"50 K": 79, "100 K": 79, "200 K": 73, "298 K": 62, "600 K": -7, "1000 K": -151}, "vibrational_entropy_J_per_K_mol_atoms": {"50 K": 0.5, "100 K": 2.3, "200 K": 8.2, "298 K": 14.2, "600 K": 28.5, "1000 K": 40.5}, "isochoric_heat_capacity_J_per_K_mol_atoms": {"50 K": 1.2, "100 K": 4.9, "200 K": 12.6, "298 K": 17.5, "600 K": 22.6, "1000 K": 24.0}, "isochoric_specific_heat_at_298_K_J_per_g_K": 0.575, "mean_on_site_force_constant_N_per_m": {"Mg": 162, "Ge": 463, "O": 266}, "rms_displacement_along_one_axis_at_298_K_Å": {"Mg": 0.075, "Ge": 0.059, "O": 0.069}, "rms_displacement_along_one_axis_at_0_K_Å": {"Mg": 0.05, "Ge": 0.033, "O": 0.05}, "rms_displacement_by_axis_at_298_K_Å": {"Mg": {"a": 0.07, "b": 0.069, "c": 0.081}, "Ge": {"a": 0.066, "b": 0.054, "c": 0.057}, "O": {"a": 0.071, "b": 0.065, "c": 0.07}}}, "structure": {"cell": {"a": 9.912, "b": 5.691, "c": 4.882, "beta": 102.67}, "sites": [["Mg", "4i", 0.2874, 0, 0.8953], ["Ge", "2a", 0, 0, 0], ["Ge", "4h", 0, 0.2603, 0.5], ["O", "4i", 0.0999, 0, 0.3728], ["O", "4i", 0.3946, 0, 0.5992], ["O", "8j", 0.1135, 0.2262, 0.8697]], "relaxed_in": "r²SCAN", "starting_structure": "a calculated one from the Alexandria database"}, "ground_state": {"method": "r²SCAN", "program": "dft", "energy_above_hull_meV_per_atom": 37, "magnetic_order": "none"}, "notes_on_the_results": {"notes": ["The zone's boundary is listed only where a wave doubles the cell. The softest mode there has 58% of its kinetic energy on Ge, 31% on O and 11% on Mg, and moves the atoms mostly along c. O moves furthest.", "The spectrum has no gap wider than 6 cm⁻¹."]}, "run_times": {"this_property": ["r²SCAN single point, 106 runs: from 10 s (13 atoms, 64 k-points) to 30 s (26 atoms, 32 k-points) on 4 vCPUs (AMD EPYC), summing to 38 min.", "r²SCAN single point, 44 runs (52 atoms, 16 k-points): 14 to 27 s each on 16 vCPUs (AMD EPYC), summing to 14 min.", "r²SCAN DFPT permittivity and Born charges with their ground state (13 atoms, 64 k-points, further k-points of its own for the field's response): 11 s on 16 vCPUs (AMD EPYC).", "phonopy, phonon spectrum and thermal properties from given force constants (13 atoms): 8 s on 4 vCPUs (AMD EPYC).", "phonopy, phonon density of states from given force constants (13 atoms): 4 s on 4 vCPUs (AMD EPYC).", "phonopy, phonon dispersion from given force constants (13 atoms): 2 s on 4 vCPUs (AMD EPYC).", "Together these used 6.3 vCPU-hours."]}}